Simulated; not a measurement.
{"formula": "Sr4Ag3Ge", "space_group": "Pmm2", "property": "electric field gradients and quadrupole couplings", "method": {"name": "r²SCAN", "program": "dft", "known_error": "In our tests on 74 crystals, none a known magnet or with a U, 83 quadrupole couplings lay typically 10% from the measured ones, but small ones can be far off, and in four salts with nearly degenerate d orbitals Fe's Mössbauer splittings were mostly 1.6 to 3 times too large."}, "notes": ["The gradients are for atoms at rest. Vzz is the tensor's principal value of largest size. A coupling is the size of eQVzz/h, for the isotope's tabulated quadrupole moment Q (Stone, IAEA, INDC(NDS)-0833, 2021). A site's number counts its element's sites in the structure's order.", "The gradients are those of the magnetic state, whose order, uneven filling of the orbitals or slight distortion can give a site a gradient or an asymmetry that the structure's symmetry forbids. Where it makes a site's atoms differ, the largest is given. An NQR line leaves out the hyperfine field of that order, which would split it."], "caution": "Some of these results are doubtful; see the notes after them.", "values": {"sites": {"Sr1": {"Vzz_1e21_V_per_m2": 4.42, "asymmetry": 0.02, "isotope": "87Sr", "quadrupole_coupling_size_MHz": 32.6, "highest_NQR_line_MHz": 5.43}, "Sr2": {"Vzz_1e21_V_per_m2": -1.89, "asymmetry": 0.46, "isotope": "87Sr", "quadrupole_coupling_size_MHz": 14.0, "highest_NQR_line_MHz": 2.29}, "Sr3": {"Vzz_1e21_V_per_m2": -2.14, "asymmetry": 0.02, "isotope": "87Sr", "quadrupole_coupling_size_MHz": 15.8, "highest_NQR_line_MHz": 2.63}, "Sr4": {"Vzz_1e21_V_per_m2": -1.42, "asymmetry": 0.6, "isotope": "87Sr", "quadrupole_coupling_size_MHz": 10.5, "highest_NQR_line_MHz": 1.7}, "Ag1": {"Vzz_1e21_V_per_m2": -5.07, "asymmetry": 0.83}, "Ag2": {"Vzz_1e21_V_per_m2": 5.0, "asymmetry": 0.68}, "Ag3": {"Vzz_1e21_V_per_m2": -13.5, "asymmetry": 0.64}, "Ge": {"Vzz_1e21_V_per_m2": -8.93, "asymmetry": 0.4, "Vzz_axis": "along a", "isotope": "73Ge", "quadrupole_coupling_size_MHz": 42.3, "highest_NQR_line_MHz": 6.96}}}, "structure": {"cell": {"a": 4.61, "b": 4.684, "c": 11.564}, "sites": [["Sr", "1a", 0, 0, 0], ["Sr", "1b", 0, 0.5, 0.2676], ["Sr", "1c", 0.5, 0, 0.4928], ["Sr", "1d", 0.5, 0.5, 0.7858], ["Ag", "1a", 0, 0, 0.7047], ["Ag", "1b", 0, 0.5, 0.569], ["Ag", "1c", 0.5, 0, 0.1939], ["Ge", "1d", 0.5, 0.5, 0.0705]], "relaxed_in": "r²SCAN", "starting_structure": "a calculated one from the Alexandria database"}, "ground_state": {"method": "r²SCAN", "program": "dft", "energy_above_hull_meV_per_atom": 59, "magnetic_order": "ferromagnetic", "kind_of_order_is_decided_in_this_method": false}, "notes_on_the_results": {"notes": ["By Löwdin's projections, Ge's p orbital along the axis of Vzz holds 1.20 electrons, and the two across it 1.07 each on average. These counts move charge from anions to cations, so they compare only between sites with like neighbours, and to about 0.03 electron. In our tests an imbalance of under 0.2 electron followed the gradient poorly.", "At Sr1, Sr2, Sr3, Sr4, Ag1, Ag2 and Ag3, a coarser mesh of k-points may change the gradient by up to a quarter, or by 0.04 × 10²¹ V/m² where it is small.", "Where the asymmetry is near 1, Vzz's sign and axis say little.", "The remaining notes are on the crystal's structure and ground state.", "The magnetic order is undecided, since no order with opposed spins was tried. DFT often gives a metal weak moments that the real one lacks, so this one's may not be real."]}, "run_times": {"this_property": ["r²SCAN single point with electric field gradients, 2 runs (8 atoms, spin-polarised): 1.9 min (720 k-points) and 2.5 min (1,560 k-points) on 16 vCPUs (AMD EPYC).", "r²SCAN single point (8 atoms, 384 k-points, spin-polarised): 74 s on 16 vCPUs (AMD EPYC).", "Together these used 91 vCPU-minutes."]}}